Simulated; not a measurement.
{"formula": "CaMgZn", "space_group": "Pnma", "property": "optical response and colour of a metal", "method": {"name": "r²SCAN", "program": "dft", "known_error": "In our tests on 21 metals, its reflectance near 633 nm missed the measured one by 4 percentage points in the median, but by 19 to 28 in copper, TiN and AuAl₂, and in an earlier test by 38 in VN."}, "notes": ["The spectrum is that of independent particles, without local fields or spin–orbit coupling. The free electrons' damping isn't calculated, but taken as 0.1 eV. The transitions between bands are smeared by 0.1 eV, and their lifetimes, which would smooth peaks and dips, are left out.", "A reflectance is a flat surface's at normal incidence, and the colour is that of its mirror reflection in daylight. They and ε are means over polarisations. The film is free-standing and has that mean ε, and the sunlight is AM1.5G. The sphere is far smaller than the wavelength, and a value for a range is a mean over photon energy.", "The lowest plasmon is taken as the first energy at which ε₁ rises through zero with an ε₂ under 2, or under 5 if that zero is sharp. The strongest peak of energy loss can lie far higher. Over 8 eV ε₁ often grazes zero, so the plasmon can be many eV wide, and another zero could have counted. Its energy hasn't been tested against measurement."], "caution": "The crystal's structure or ground state is in some doubt; see the notes after the results.", "structure": {"cell": {"a": 7.566, "b": 4.424, "c": 8.788}, "sites": [["Ca", "4c", 0.0281, 0.25, 0.1766], ["Mg", "4c", 0.1425, 0.25, 0.5569], ["Zn", "4c", 0.2716, 0.25, 0.8701]], "relaxed_in": "r²SCAN", "starting_structure": "a calculated one from the Alexandria database"}, "values": {"unscreened_plasma_energy_of_free_electrons_eV": 4.52, "least_unscreened_plasma_energy_over_polarisations_eV": 3.85, "polarisation_of_plasmon_and_onset": "along b", "lowest_plasmon_eV": 10.8, "interband_onset_eV": null, "reflectance_percent": {"450 nm": 68, "550 nm": 79, "633 nm": 81, "650 nm": 81}, "permittivity_at_633_nm": {"ε1": -18, "ε2": 9.8}, "interband_ε2": {"0.5 eV": 115, "0.75 eV": 53, "1 eV": 32, "1.25 eV": 29, "1.5 eV": 24, "2 eV": 8.9, "3 eV": 4.6, "5 eV": 3.5}, "plasmonic_quality_−ε1/ε2_at_633_nm": 1.8, "colour_CIELAB": {"L*": 91, "a*": -2, "b*": 7, "C*": 7}, "sunlight_absorbed_by_an_opaque_piece_percent": 22, "daylight_through_a_10_nm_film_percent": 39, "width_of_hyperbolic_range_eV": 0.0, "absorption_of_a_small_sphere_in_water_um2_per_um3": {"400 to 700 nm": 25, "700 to 1350 nm": 3.2}, "mean_interband_ε2_from_800_to_2500_nm": 43}, "ground_state": {"method": "r²SCAN", "program": "dft", "energy_above_hull_meV_per_atom": 17, "magnetic_order": "none"}, "notes_on_the_results": {"notes": ["The free electrons' plasma energy is 4.52 eV (3.8 along a, 5.5 along b and 4.1 along c). The plasmon is given for light polarised along b, where the crystal conducts best. With the transitions between bands, the lowest plasmon lies at 10.80 eV, where that polarisation's ε₁ rises through zero and ε₂, with the free electrons' part, is 0.21.", "Up to 8 eV, the mean ε₂ of the transitions between bands has a local peak of 3.6 at 5.2 eV. For light polarised along b, the ε₂ of the transitions between bands is already over 1 at 0.3 eV, the lowest energy that is looked at, so no onset is given. A clear window, in which it stays under 1 just above the plasmon, is looked for only where the plasmon lies under 5 eV.", "At 633 nm, depending on the polarisation, it reflects 79% along a, 80% along b and 82% along c, a contrast of 3 points.", "Between 0.5 and 5 eV, a small sphere of it in water absorbs with its most prominent peak at 3.68 eV, where its cross-section for each volume is 175 μm² per μm³ and ε is −3.4 + 1.7i. The sphere's plasmon needs ε₁ near −3.5 and a small ε₂.", "The remaining notes are on the crystal's structure and ground state.", "Learned potentials relaxed some other structures of this formula and put them higher, and DFT didn't calculate them, so one may still be lower."]}, "run_times": {"this_property": ["r²SCAN single point with independent-particle optics (12 atoms, 224 k-points, 112-point k-mesh for the optics, 168 bands, k·p interpolation between the k-points): 2.3 min on 4 vCPUs (AMD EPYC)."]}}